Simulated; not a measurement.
{"material": "amorphous SiO₂/largely crystalline HfO₂ with an oxide layer of 50% Mo and 50% Yb", "family": "dipole layers between amorphous silica and largely crystalline hafnia", "design": {"dopant": "Yb", "codopant": "Mo", "share": 50}, "added_cations_1e14_per_cm2": {"Mo": 3.63, "Yb": 3.63}, "method": "Learned potentials made this structure. NEP89 quenched the two films, and PET-MAD relaxed them, and then, with every mass set to 25 u, melted the middle of the stack at 5000 K, held it at 3200 K for 4.5 ps, cooled it to 1400 K in 9 ps and then to 100 K, and relaxed it. r²SCAN in VASP at 420 eV (PAW, Γ point, dipole correction) then relaxed it for up to 12 steps, towards 0.12 eV/Å. Atoms tagged 0 stayed where the potentials put them, and those tagged 2 moved as one body. A threshold shift is the vacuum step of a blank, which is the same stack with a layer of HfO₂, less this stack's. The learned potential is poor for open 4f shells, so it melted Lu in place of Yb, and only the DFT relaxation tells the two apart. There Yb is trivalent, with its 4f electrons held in the core, so their levels are left out of the gap. Our DFT code has no PAW file of Eu, Gd or Yb with 4f in the core, so VASP calculated these cells. The undoped ones are our DFT code's.", "check_against_measurements": "This method missed its check: for six elements, differences between mean shifts were 0.32 V off, where 0.25 was allowed and predicting no change gives 0.44. That supports a large change's direction, and not its size. The other quantities are unchecked. No measured shift was compared for Mo. No measured shift was compared for Yb.", "limits": "There is no silicon channel, gate metal or fixed charge, and the layer was put at the interface by hand. The potentials have no explicit long-range electrostatics. PET-MAD's energies favour large dipoles more than r²SCAN's do, so it probably exaggerates differences between layers. The slab's free faces can set its gap. The melt's height is fixed by an assumed volume for each oxide, which the added thickness mostly repeats.", "note": "This is one small glass. Its step scatters from glass to glass by 0.6 to 1.2 V, depending on the layer, so only the mean of many is a prediction. A state's shares are of its weight inside VASP's PAW spheres, and another division would give other shares.", "zero_of_the_shifts": "The blank only adds HfO₂ to HfO₂, which should shift nothing, yet its vacuum step lies 0.26 ± 0.05 V from that of the stack with no layer, for an unknown cause. So the zero of these shifts is unsure by about that much, and those from the blank were mostly more negative than the measured ones. This layer's mean shift is negative from the blank and positive from the stack with no layer, so the calculation doesn't show which way it moves a threshold.", "threshold_shift_of_all_cells_V": {"mean": -0.118, "standard_error": 0.078, "cells": 128, "mean_from_the_stack_with_no_layer": 0.147}, "r2SCAN": {"vacuum_step_hafnia_less_silica_eV": -2.653, "slab_gap_eV": 1.907, "highest_filled_state_shares": {"O": 0.91, "Si": 0.0, "Hf": 0.0, "Mo": 0.0, "Yb": 0.08}, "lowest_empty_state_shares": {"O": 0.25, "Si": 0.0, "Hf": 0.02, "Mo": 0.68, "Yb": 0.05}, "threshold_shift_V": 1.16, "largest_force_left_eV_per_angstrom": 0.351, "dopants": {"Mo": {"effective_coordination_number": 4.19, "oxygen_bond_angstrom": 1.817, "share_of_its_oxygens_on_Si": 0.12, "share_of_its_oxygens_on_Hf": 0.38}, "Yb": {"effective_coordination_number": 5.34, "oxygen_bond_angstrom": 2.183, "share_of_its_oxygens_on_Si": 0.33, "share_of_its_oxygens_on_Hf": 0.38}}, "Si_O_Si_bridges": 44, "oxygens_on_one_Si": 8, "O_O_bonds": 0}, "HSE06_on_that_structure": {"slab_gap_eV": 3.082}, "structure_from_the_learned_potentials": {"cell_angstrom": [10.5, 10.5, 30.0], "elements": "O Si Si O O Si Si O O Si O O Si O O O O O Si O O O O O O O O O Si O O Si O O O Si Si O O O Si O O O Si O O Si O O Si Si Si O Si O O O O Si O O Si Si Si O Si Si O O O O Hf Hf O Hf Hf O O O Hf Hf O O O O O O O O O O Hf O O O Hf Hf Hf O O O O O O Hf O Hf O O O O O O O O O Hf Hf Hf O O O Hf O O O Hf O O Hf Hf Hf O O Hf O O Hf O O Hf O Hf O O O O O Mo Yb Yb O O Yb O O O Mo O O Mo Mo Yb O O O O O O", "tags": "10001011111010010011000010101010111011110000100001011100011010100010011012111211221212221212222112122111222112121122222121111112121121222211112211111111111111111111111111", "positions_angstrom": [[10.063, 0.02, 9.951], [2.773, 7.508, 6.082], [5.548, 6.995, 6.886], [3.584, 1.217, 7.827], [2.39, 1.853, 10.136], [3.217, 6.475, 8.593], [10.422, 5.163, 10.636], [2.433, 2.791, 12.655], [4.389, 0.088, 9.96], [5.801, 9.953, 10.423], [7.655, 2.561, 9.269], [2.497, 7.604, 7.682], [1.51, 2.462, 11.368], [8.548, 8.969, 5.924], [0.393, 4.509, 6.661], [0.315, 9.087, 12.065], [6.854, 7.806, 7.398], [10.115, 5.268, 9.024], [3.8, 1.476, 9.427], [5.311, 8.385, 10.522], [9.142, 8.653, 8.495], [6.147, 5.694, 6.125], [2.276, 0.732, 5.695], [8.913, 0.657, 7.462], [0.811, 3.825, 10.867], [10.33, 0.14, 5.317], [0.453, 1.354, 11.916], [8.212, 4.478, 7.368], [10.143, 10.496, 11.593], [4.796, 1.503, 5.545], [9.013, 5.026, 11.397], [2.027, 4.667, 6.615], [2.73, 8.322, 11.763], [8.727, 0.004, 12.338], [4.922, 2.548, 9.918], [0.05, 9.358, 8.915], [6.196, 3.394, 9.414], [2.298, 2.618, 15.369], [6.15, 10.41, 11.944], [4.715, 6.806, 12.522], [6.69, 4.342, 6.825], [7.545, 0.778, 5.201], [4.416, 7.71, 5.93], [2.776, 3.269, 6.205], [7.332, 10.03, 12.975], [5.593, 3.934, 7.968], [2.401, 5.958, 5.647], [9.656, 5.201, 7.476], [9.346, 6.672, 6.866], [7.096, 0.531, 14.317], [8.824, 0.057, 5.929], [3.043, 2.117, 13.981], [1.221, 7.997, 11.259], [1.036, 8.373, 9.693], [1.202, 10.078, 6.022], [2.55, 5.073, 8.103], [4.798, 6.534, 8.247], [0.662, 6.459, 11.317], [3.294, 6.561, 10.184], [6.364, 1.635, 5.958], [6.599, 4.577, 10.429], [6.475, 1.238, 7.54], [7.597, 4.32, 11.727], [3.366, 1.736, 6.312], [7.773, 1.135, 8.524], [0.888, 9.844, 7.613], [4.09, 7.532, 11.263], [8.456, 7.984, 7.19], [6.737, 3.186, 5.713], [3.028, 1.997, 20.532], [7.118, 10.436, 9.533], [1.851, 8.677, 5.429], [6.24, 5.698, 19.444], [4.575, 2.139, 24.373], [7.889, 3.138, 15.495], [4.62, 8.593, 20.719], [1.07, 3.11, 20.71], [2.824, 0.991, 24.797], [2.785, 9.812, 21.158], [0.986, 9.713, 19.209], [2.821, 10.057, 23.27], [6.327, 10.055, 23.268], [2.946, 1.111, 17.412], [4.574, 3.392, 22.791], [6.356, 8.952, 17.263], [6.326, 8.682, 24.738], [9.824, 8.681, 24.749], [8.085, 8.644, 22.786], [6.13, 7.214, 20.77], [2.822, 6.243, 24.798], [6.374, 4.537, 21.173], [4.574, 0.668, 22.982], [9.822, 4.802, 23.274], [8.074, 5.92, 22.978], [6.325, 0.99, 24.796], [8.51, 9.541, 18.914], [8.111, 3.087, 20.649], [4.574, 7.39, 24.37], [2.623, 0.399, 19.384], [1.066, 8.644, 22.786], [8.076, 3.394, 22.789], [6.336, 9.709, 21.13], [4.875, 10.108, 15.694], [6.394, 2.053, 20.515], [1.073, 0.671, 22.981], [2.821, 4.803, 23.276], [4.573, 5.917, 22.983], [1.003, 8.261, 20.64], [4.584, 4.361, 19.339], [6.326, 3.432, 24.744], [8.406, 9.551, 16.18], [8.076, 0.671, 22.978], [7.512, 7.206, 18.77], [9.983, 4.499, 20.95], [1.073, 3.393, 22.794], [2.82, 8.683, 24.738], [6.324, 6.242, 24.797], [8.076, 2.138, 24.372], [6.324, 4.804, 23.273], [4.758, 3.048, 20.803], [4.575, 8.642, 22.786], [1.256, 6.841, 19.116], [4.127, 9.585, 18.984], [9.787, 0.504, 19.477], [9.805, 1.917, 21.004], [9.771, 9.729, 21.143], [1.303, 4.36, 19.083], [8.076, 7.39, 24.369], [9.681, 7.207, 20.502], [9.82, 3.43, 24.748], [7.964, 8.476, 20.55], [10.066, 5.665, 19.083], [1.071, 7.391, 24.371], [0.955, 1.783, 19.02], [9.821, 6.238, 24.799], [9.824, 10.052, 23.272], [9.824, 0.987, 24.799], [1.072, 5.918, 22.983], [2.917, 5.696, 19.497], [2.273, 9.191, 16.374], [7.562, 6.925, 15.923], [8.06, 3.432, 17.334], [2.824, 3.432, 24.749], [1.073, 2.137, 24.376], [9.904, 4.252, 17.374], [6.596, 1.366, 16.993], [0.446, 0.916, 16.365], [6.276, 4.77, 17.396], [2.996, 7.272, 20.791], [2.053, 0.396, 15.962], [6.222, 6.766, 13.861], [4.266, 8.505, 17.145], [4.511, 6.72, 18.478], [7.209, 8.539, 13.511], [1.29, 3.156, 17.205], [2.734, 4.519, 21.182], [4.748, 6.834, 15.748], [9.737, 7.147, 17.519], [6.582, 10.436, 16.056], [4.611, 2.075, 13.951], [5.01, 4.326, 15.105], [8.213, 7.979, 17.13], [4.692, 5.204, 16.526], [6.563, 2.84, 13.897], [3.051, 4.783, 17.141], [8.046, 4.635, 19.222], [2.474, 0.499, 14.184], [7.591, 2.767, 12.108], [6.973, 4.986, 13.092], [8.569, 2.054, 18.767]]}, "structure_after_r2SCAN": {"cell_angstrom": [10.5, 10.5, 30.0], "elements": "O Si Si O O Si Si O O Si O O Si O O O O O Si O O O O O O O O O Si O O Si O O O Si Si O O O Si O O O Si O O Si O O Si Si Si O Si O O O O Si O O Si Si Si O Si Si O O O O Hf Hf O Hf Hf O O O Hf Hf O O O O O O O O O O Hf O O O Hf Hf Hf O O O O O O Hf O Hf O O O O O O O O O Hf Hf Hf O O O Hf O O O Hf O O Hf Hf Hf O O Hf O O Hf O O Hf O Hf O O O O O Mo Yb Yb O O Yb O O O Mo O O Mo Mo Yb O O O O O O", "tags": "10001011111010010011000010101010111011110000100001011100011010100010011012111211221212221212222112122111222112121122222121111112121121222211112211111111111111111111111111", "positions_angstrom": [[10.086, 0.014, 9.972], [2.773, 7.508, 6.082], [5.548, 6.995, 6.886], [3.584, 1.217, 7.827], [2.405, 1.844, 10.154], [3.217, 6.475, 8.593], [10.448, 5.165, 10.622], [2.466, 2.825, 12.653], [4.413, 0.094, 9.968], [5.826, 9.965, 10.427], [7.651, 2.563, 9.268], [2.497, 7.604, 7.682], [1.528, 2.456, 11.379], [8.548, 8.969, 5.924], [0.393, 4.509, 6.661], [0.349, 9.063, 12.075], [6.854, 7.806, 7.398], [10.115, 5.268, 9.024], [3.809, 1.475, 9.422], [5.348, 8.395, 10.542], [9.142, 8.653, 8.495], [6.147, 5.694, 6.125], [2.276, 0.732, 5.695], [8.913, 0.657, 7.462], [0.783, 3.798, 10.885], [10.33, 0.14, 5.317], [0.514, 1.32, 11.961], [8.212, 4.478, 7.368], [10.188, 10.477, 11.608], [4.796, 1.503, 5.545], [9.032, 5.1, 11.38], [2.027, 4.667, 6.615], [2.761, 8.34, 11.751], [8.773, -0.032, 12.358], [4.922, 2.555, 9.919], [0.05, 9.358, 8.915], [6.194, 3.397, 9.411], [2.612, 2.64, 15.362], [6.182, 10.439, 11.95], [4.753, 6.848, 12.547], [6.69, 4.342, 6.825], [7.545, 0.778, 5.201], [4.416, 7.71, 5.93], [2.776, 3.269, 6.205], [7.354, 10.105, 12.995], [5.593, 3.934, 7.968], [2.401, 5.958, 5.647], [9.656, 5.201, 7.476], [9.346, 6.672, 6.866], [7.225, 0.657, 14.314], [8.824, 0.057, 5.929], [3.23, 2.166, 13.904], [1.256, 7.984, 11.249], [1.032, 8.362, 9.693], [1.202, 10.078, 6.022], [2.55, 5.073, 8.103], [4.798, 6.534, 8.247], [0.722, 6.438, 11.31], [3.323, 6.565, 10.191], [6.364, 1.635, 5.958], [6.603, 4.585, 10.428], [6.475, 1.238, 7.54], [7.639, 4.359, 11.689], [3.366, 1.736, 6.312], [7.773, 1.135, 8.524], [0.888, 9.844, 7.613], [4.122, 7.544, 11.263], [8.456, 7.984, 7.19], [6.737, 3.186, 5.713], [3.296, 1.899, 20.486], [7.137, 10.44, 9.539], [1.851, 8.677, 5.429], [6.499, 5.63, 19.434], [4.833, 1.989, 24.33], [8.144, 3.247, 15.474], [4.857, 8.5, 20.686], [1.32, 3.006, 20.679], [3.082, 0.84, 24.755], [3.042, 9.718, 21.127], [1.228, 9.628, 19.203], [3.08, 9.906, 23.227], [6.586, 9.904, 23.226], [3.218, 1.187, 17.444], [4.833, 3.242, 22.749], [6.597, 8.958, 17.241], [6.585, 8.532, 24.696], [10.083, 8.531, 24.707], [8.344, 8.494, 22.744], [6.343, 7.107, 20.764], [3.081, 6.093, 24.756], [6.639, 4.426, 21.144], [4.833, 0.517, 22.94], [10.08, 4.651, 23.232], [8.332, 5.769, 22.936], [6.584, 0.84, 24.754], [8.756, 9.486, 18.906], [8.369, 3.001, 20.607], [4.832, 7.239, 24.327], [2.865, 0.311, 19.34], [1.325, 8.493, 22.744], [8.335, 3.244, 22.747], [6.582, 9.592, 21.099], [5.099, 10.212, 15.78], [6.646, 1.981, 20.448], [1.332, 0.52, 22.938], [3.079, 4.652, 23.234], [4.831, 5.766, 22.941], [1.233, 8.163, 20.596], [4.844, 4.311, 19.33], [6.584, 3.281, 24.702], [8.636, 9.579, 16.162], [8.335, 0.52, 22.935], [7.683, 7.197, 18.753], [10.231, 4.382, 20.923], [1.332, 3.242, 22.751], [3.078, 8.532, 24.695], [6.583, 6.091, 24.754], [8.335, 1.987, 24.329], [6.583, 4.653, 23.231], [5.012, 2.959, 20.758], [4.834, 8.492, 22.744], [1.486, 6.739, 19.105], [4.353, 9.495, 18.952], [10.036, 0.432, 19.48], [10.054, 1.815, 21.011], [10.025, 9.615, 21.119], [1.558, 4.262, 19.076], [8.334, 7.239, 24.327], [9.909, 7.118, 20.456], [10.078, 3.279, 24.705], [8.206, 8.391, 20.502], [10.316, 5.558, 19.048], [1.329, 7.24, 24.328], [1.19, 1.683, 19.03], [10.08, 6.088, 24.756], [10.083, 9.901, 23.229], [10.082, 0.836, 24.756], [1.33, 5.768, 22.94], [3.156, 5.603, 19.463], [2.568, 9.228, 16.401], [7.766, 6.95, 15.895], [8.291, 3.384, 17.317], [3.082, 3.282, 24.706], [1.332, 1.986, 24.333], [10.151, 4.167, 17.396], [6.94, 1.409, 16.997], [0.775, 0.944, 16.34], [6.527, 4.737, 17.406], [3.247, 7.18, 20.734], [2.394, 0.431, 15.944], [6.289, 6.792, 13.851], [4.534, 8.492, 17.098], [4.761, 6.644, 18.414], [7.148, 8.676, 13.683], [1.552, 3.093, 17.189], [2.992, 4.412, 21.149], [4.931, 6.805, 15.727], [9.907, 7.07, 17.553], [6.851, 10.469, 16.052], [4.79, 2.176, 13.776], [5.222, 4.264, 15.209], [8.433, 7.975, 17.116], [4.907, 5.203, 16.594], [6.75, 2.921, 13.93], [3.25, 4.771, 17.192], [8.298, 4.59, 19.202], [2.726, 0.542, 14.145], [7.704, 2.814, 12.092], [7.031, 5.024, 13.07], [8.859, 2.011, 18.778]]}, "run_times": ["melt and quench of 2 cells with the learned potential PET-MAD, 64 runs (170 atoms): 2,215 to 4,688 s each on 4 vCPUs (AMD EPYC, Intel Xeon).", "r²SCAN relaxation in VASP, 128 runs (170 atoms): 1,305 to 7,396 s each on 16 vCPUs (AMD EPYC, Intel Xeon).", "HSE06 single point in VASP, 4 runs (170 atoms): 1,923 to 3,424 s each on 16 vCPUs (AMD EPYC, Intel Xeon)."]}